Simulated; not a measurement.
{"what": "the N 1s, C 1s and Si 2p XPS lines at a defect", "defect": "a dangling bond on C, backed by three Si (a C adatom over a second-layer C)", "passivant": "N in place of the C", "place": "0.4 Å into the amorphous SiO₂ from interface 1, the Si face, (0001), of 4H-SiC under SiO₂", "stack": "SiO₂ on the polar faces of 4H-SiC", "series": ["XPS lines: one dangling bond's passivants (at H182, a dangling bond on C, backed by three Si (a C adatom over a second-layer C)) in a stack of SiO₂ on the polar faces of 4H-SiC, by the passivant", "XPS lines: N in place of the C on the dangling bonds in a stack of SiO₂ on the polar faces of 4H-SiC"], "model": "The clean cell has 282 atoms and is 11.1 × 11.1 Å in the plane. It repeats 15 Å of 4H-SiC and 11 Å of amorphous SiO₂, with no vacuum. In the plane the 4H-SiC has r²SCAN's lattice constant (a = 3.078 Å). The film is one small, fully bonded network of about 2.2 g/cm³, which stands in for the glass. Interface 1 has 11 Si–O bonds to the film, with one C adatom on three Si. Interface 2 has eight C–Si and three C–O bonds to the film. The cell is one of 48 networks that were annealed by switching bonds under a model of springs, with eight H atoms on chosen sorts of site. The learned potential PET-MAD relaxed the lowest, and r²SCAN chose among eight for a low energy, a clean gap, a small field in the channel and a usual density. The cell was aged until 47 anneals and pushes with PET-MAD proposed nothing that r²SCAN put 0.01 eV lower. r²SCAN then relaxed its atoms and its period. A real interface has many local structures, and this is only one.", "method": "XPS binding energies by ΔSCF in VASP 6.6.1, with plane waves to 420 eV and PAW potentials, in the screened hybrid HSE06, the meta-GGA r²SCAN and the GGA PBEsol, each self-consistent. A binding energy is the total energy with one core electron taken from one atom, less the ground state's, with the atoms held. The valence electrons relax about the hole. The hole is spherical and has no spin, and the other core electrons are frozen, so there are no multiplets, spin–orbit splittings, satellites or widths. The structures were relaxed beforehand in our DFT code's HSE06. The runs have the one k-point (¼, ¼, ¼). The electron leaves the cell, and the hole's periodic images are removed by this study's own solution of Komsa and Pasquarello's model, with the layers' calculated optical permittivities. That leaves a lone hole at its nearest interface, with the thick layer on each side going on for ever, and with any layer of under 8.5 Å between them as it is. No layer has free carriers. The defect has the lowest form that a search found near its site, from starts that were built by rule or proposed by learned potentials. It's named as it was built, and its bonds show what it became. Only a few of the added and near atoms have a hole. Most near ones were picked for a bond to an added atom or for the largest change of their potential in our DFT code, so they aren't typical. Each charge has the spin that a search for lower electronic states found in our DFT code, and keeps it with the hole. Of the charges that stayed at the defect, those given are up to three that HSE06 has lowest as the Fermi level crosses the gap of 4H-SiC, with the one at its top, and the neutral one of a bare O vacancy. None under −4 was tried, and those over +4 only for some impurities and added protons. The defect's own images are removed by that model too, with static permittivities, and its cell is lined up with the clean stack at the far atoms. The PAW files are C, H, N, O and Si_GW. VASP's warning from BRMIX comes once, as a charged cell's run starts from neutral atoms' densities, and is harmless there. Where mixing didn't settle, a run went on by direct minimisation, and any error from FEXCP is that first try's.", "known_errors": "Against measurements, this study's HSE06 values (r²SCAN's at metals) were off on average by 0.32 eV (28.4%) in 55 shifts of atoms at interfaces or defects (with the right sign in 50 of the 51 of 0.3 eV or more), 0.33 eV (12.1%) in 16 shifts between layers (with the right sign in 16 of the 16 of 0.3 eV or more) and 0.42 eV (42% of a typical shift of 1 eV) in 38 lines counted from another element's or from a metal's Fermi level. Our marks are 25% with nine right signs in ten for each of the first two groups, and 0.5 eV for the third. By those, the first misses. Without GeO₂'s values, whose miss led us to change Ge's PAW file, the first group was 0.29 eV (26.6%) off, and the first misses. 49 more measured values have no calculated one. A measured peak's assignment to a bonding is itself often inferred, and some were measured on another shell, as Ga's and Ge's 3d. Of the shifts in the first two groups, Si's 36 were 0.20 eV (10.8%) off. As a test of the frozen core, HSE06's shifts between gas molecules were set against all-electron ΔSCF in PySCF: N 1s was, on average over 5 shifts, 0.07 eV (2%) off; C 1s was, on average over 6 shifts, 0.09 eV (2%) off, mostly too large; Si 2p was, on average over 5 shifts, 0.26 eV (12%) too large. In r²SCAN, a cell of twice the area moved six shifts in three clean stacks by up to 0.04 eV (4% of a shift of 1 eV), and a 4 × 4 mesh of k-points by up to 0.01. A shift between two layers includes this model's interface dipole. Its error can only be judged from the band offsets, which have the functional's own error too. In our DFT code's HSE06 its barrier for holes from 4H-SiC into amorphous SiO₂, at its (0001) face, is 0.64 eV (23%) under the median of 4 laboratories' measurements, which span 1.1 eV. Over this study's defects the size checks average 0.02, 0.03 and 0.07 eV at charges 0, ±1 and ±2 (about 9, 3 and 6% of the initial-state changes), though far-reaching forms have none. At ±3 and ±4, where few have one, the correction for the defect's images averages 0.4 eV (25%). No higher charge has one, so those are the least sure. ", "notes": ["With the defect in charge −1, the defect has rebonded, and left the site at which it was built; N283 lies 1.5 Å from the site of C181, on which it was put.", "An unpaired electron splits the lines of the atoms that it lies on, and the values are of the mean.", "No value is given where the hole pulls an empty level under the filled ones, and draws electrons into it, which sudden photoemission need not do. That is so in r²SCAN and PBEsol for N283 in charge +2, and in PBEsol for Si176 in charge −1.", "A hole and its periodic images can pull an empty level under the filled ones, and the lowest state then has electrons in that level, which sudden photoemission need not put there. Where that happened or was likely, or the run didn't settle, the value is instead that of the state which direct minimisation reaches from the ground state's orbitals, with no empty bands, of which VASP warns. That is so in PBEsol for C160 in charge +2, and in r²SCAN and PBEsol for Si176 in charge +2."], "conventions": "A shift is positive where the binding energy is higher, and counts from a layer's mean line in the clean stack: C 1s and Si 2p from that of the 4H-SiC. A mean line is that of the layer's regular inner atoms, with their mean initial state and the mean screening of up to three of them. A shift's initial-state part is that of the core's Kohn–Sham level in the ground state, and its final-state part is the rest, which comes from how the hole is screened. Each binding energy is calculated as a difference from the same line in a gas, and put on an absolute scale by the measured N 1s at 405.56 eV in NH₃ (as given in Huang, J. Chem. Theory Comput., 20, 7990, 2024), C 1s at 290.91 eV in CH₄ (as given in Huang, J. Chem. Theory Comput., 20, 7990, 2024) and Si 2p at 107.3 eV in SiH₄ (as given in Ozaki, arXiv:1607.05544, 2016). A shift uses no measured value. The valence edge of 4H-SiC is its bulk's, at the layer's middle in the clean stack, in each functional's own bands, and a crystal's includes spin–orbit coupling. Its distance from this cell's last filled level is our DFT code's, with r²SCAN's for PBEsol. A measurement from the Fermi level is higher by that level's height over the edge. An IAO charge is an atom's charge in our DFT code's intrinsic atomic orbitals, in HSE06, without the hole. Atoms keep their numbers in the clean stack. A depth counts from the plane that divides two layers, which an interface's own atoms can lie on either side of. Interface 1 is the Si face, (0001), of 4H-SiC under SiO₂. Interface 2 is the C face, (000-1), of 4H-SiC under SiO₂. Added atoms follow the last. A change is an atom's binding energy with the defect, less its own in the clean stack. Places in Å count from the defect's centre, with z across the layers.", "mean_lines_of_the_clean_stack": [{"line": "Si 2p", "layer": "4H-SiC", "inner_atoms": 60, "of_which_a_hole_counts_in_the_mean": 1, "shift_eV": "the zero", "Si 2p binding energy from the valence edge of 4H-SiC, eV": {"HSE06": 99.22, "r²SCAN": 99.57, "PBEsol": 99.78}, "standard_deviation_of_their_initial_state_shifts_in_PBEsol_eV": 0.14, "slope_of_the_layer's_initial_state_shifts_along_z_in_PBEsol_eV_per_nm": -0.16, "part of the line that is screening by the other layers, in the continuum model, eV": 0.04}, {"line": "C 1s", "layer": "4H-SiC", "inner_atoms": 60, "of_which_a_hole_counts_in_the_mean": 1, "shift_eV": "the zero", "C 1s binding energy from the valence edge of 4H-SiC, eV": {"HSE06": 281.51, "r²SCAN": 281.81, "PBEsol": 282.26}, "standard_deviation_of_their_initial_state_shifts_in_PBEsol_eV": 0.1, "slope_of_the_layer's_initial_state_shifts_along_z_in_PBEsol_eV_per_nm": -0.16, "part of the line that is screening by the other layers, in the continuum model, eV": 0.04}, {"line": "Si 2p", "layer": "amorphous SiO₂", "inner_atoms": 13, "of_which_a_hole_counts_in_the_mean": 3, "shift_eV": {"HSE06": 2.51, "r²SCAN": 2.57, "PBEsol": 2.38}, "Si 2p binding energy from the valence edge of 4H-SiC, eV": {"HSE06": 101.73, "r²SCAN": 102.15, "PBEsol": 102.16}, "standard_deviation_of_their_initial_state_shifts_in_PBEsol_eV": 0.21, "slope_of_the_layer's_initial_state_shifts_along_z_in_PBEsol_eV_per_nm": 0.25, "part of the line that is screening by the other layers, in the continuum model, eV": -0.19}], "the_same_atoms_in_the_clean_stack": [{"atom": "C160", "place": "1.9 Å into the 4H-SiC from interface 1", "bonds_angstrom": {"Si145": 1.723, "Si176": 1.836, "Si178": 1.838, "Si175": 1.841}, "iao_charge": -1.12, "C 1s shift, eV": {"HSE06": -1.36, "r²SCAN": -1.33, "PBEsol": -1.26}, "parts_of_PBEsol's_shift_eV": {"initial_state": -1.46, "final_state": 0.2}}, {"atom": "Si176", "place": "0.9 Å into the 4H-SiC from interface 1", "bonds_angstrom": {"C160": 1.836, "C163": 1.92, "C158": 1.927, "C181": 2.006}, "iao_charge": 0.99, "Si 2p shift, eV": {"HSE06": -0.03, "r²SCAN": -0.03, "PBEsol": -0.02}, "parts_of_PBEsol's_shift_eV": {"initial_state": -0.04, "final_state": 0.02}}], "with_the_defect": [{"charge": "+2", "net_spin_moment_mu_B": 0, "Fermi levels at which our DFT code's HSE06 has it lowest of the charges that stayed at the defect, in eV over the valence edge of 4H-SiC where that layer comes nearest, in a gap of 3.13 eV": [0.0, 0.67], "place": "0.1 Å into the 4H-SiC from interface 1", "new_bonds_angstrom": {"C160–N283": 1.62, "Si175–N283": 1.96, "Si176–N283": 1.9, "Si178–N283": 1.92}, "atoms_with_a_hole": [{"atom": "N283", "which": "added", "place": "0.1 Å into the 4H-SiC from interface 1", "bonds_angstrom": {"C160": 1.618, "Si176": 1.901, "Si178": 1.918, "Si175": 1.963}, "iao_charge": -0.62, "N 1s binding energy from the valence edge of 4H-SiC, eV": {"HSE06": 399.21}}, {"atom": "C160", "which": "bonded to the added N", "place": "1.7 Å into the 4H-SiC from interface 1", "bonds_angstrom": {"N283": 1.618, "Si175": 1.844, "Si145": 1.85, "Si178": 1.854, "Si176": 1.875}, "iao_charge": -0.9, "C 1s shift, eV": {"HSE06": 2.37, "r²SCAN": 2.36, "PBEsol": 2.24}, "parts_of_PBEsol's_shift_eV": {"initial_state": 2.11, "final_state": 0.13}, "change_eV": {"HSE06": 3.73, "r²SCAN": 3.69, "PBEsol": 3.5}, "parts_of_PBEsol's_change_eV": {"initial_state": 3.57, "final_state": -0.07}}, {"atom": "Si176", "which": "bonded to the added N", "place": "1.0 Å into the 4H-SiC from interface 1", "bonds_angstrom": {"C163": 1.827, "C158": 1.831, "C160": 1.875, "N283": 1.901}, "iao_charge": 1.2, "Si 2p shift, eV": {"HSE06": 2.24, "r²SCAN": 2.13, "PBEsol": 1.98}, "parts_of_PBEsol's_shift_eV": {"initial_state": 2.05, "final_state": -0.07}, "change_eV": {"HSE06": 2.27, "r²SCAN": 2.17, "PBEsol": 2.0}, "parts_of_PBEsol's_change_eV": {"initial_state": 2.09, "final_state": -0.09}}], "near_atoms_angstrom": {"N283": [0.0, 0.0, 0.0], "C160": [0.04, -0.1, -1.61], "Si176": [-1.2, 1.14, -0.94], "Si178": [1.65, 0.42, -0.88], "Si175": [-0.4, -1.72, -0.85], "C163": [-0.8, 2.88, -1.32], "C153": [2.12, 2.14, -1.3], "C158": [-2.92, 0.66, -1.34], "C152": [2.98, -0.81, -1.18], "C157": [-2.12, -2.26, -1.22], "C159": [0.89, -3.0, -1.15], "O230": [-3.12, -0.76, 0.99], "Si145": [0.02, -0.05, -3.46], "Si170": [-3.37, -1.0, -0.61], "Si179": [0.89, 3.41, -0.74], "O277": [0.82, 3.5, 0.88], "Si166": [2.64, -2.57, -0.58]}, "PBEsol's initial-state changes of the near atoms' lines, with no hole, eV": {"C160 1s": 3.57, "Si176 2p": 2.09, "Si178 2p": 2.08, "Si175 2p": 2.04, "C163 1s": 1.2, "C153 1s": 1.21, "C158 1s": 1.17, "C152 1s": 1.19, "C157 1s": 1.17, "C159 1s": 1.2, "O230 1s": 0.85, "Si145 2p": 2.07, "Si170 2p": 1.01, "Si179 2p": 1.0, "O277 1s": 0.86, "Si166 2p": 0.96}}, {"charge": "0", "net_spin_moment_mu_B": 0, "Fermi levels at which our DFT code's HSE06 has it lowest of the charges that stayed at the defect, in eV over the valence edge of 4H-SiC where that layer comes nearest, in a gap of 3.13 eV": [1.15, 2.15], "place": "0.4 Å into the amorphous SiO₂ from interface 1", "new_bonds_angstrom": {"Si175–N283": 1.94, "Si176–N283": 1.96, "Si178–N283": 1.93}, "atoms_with_a_hole": [{"atom": "N283", "which": "added", "place": "0.4 Å into the amorphous SiO₂ from interface 1", "bonds_angstrom": {"Si178": 1.934, "Si175": 1.943, "Si176": 1.96}, "bond_angles_degrees": [82, 83, 83], "iao_charge": -0.92, "N 1s binding energy from the valence edge of 4H-SiC, eV": {"HSE06": 395.28, "r²SCAN": 395.61, "PBEsol": 395.95}}, {"atom": "C160", "which": "2.3 Å from the defect's centre", "place": "1.9 Å into the 4H-SiC from interface 1", "bonds_angstrom": {"Si145": 1.714, "Si176": 1.825, "Si178": 1.829, "Si175": 1.833}, "iao_charge": -1.13, "C 1s shift, eV": {"HSE06": -1.41, "r²SCAN": -1.37, "PBEsol": -1.31}, "parts_of_PBEsol's_shift_eV": {"initial_state": -1.51, "final_state": 0.2}, "change_eV": {"HSE06": -0.05, "r²SCAN": -0.04, "PBEsol": -0.05}, "parts_of_PBEsol's_change_eV": {"initial_state": -0.05, "final_state": 0.0}}, {"atom": "Si176", "which": "bonded to the added N", "place": "0.9 Å into the 4H-SiC from interface 1", "bonds_angstrom": {"C160": 1.825, "C163": 1.924, "C158": 1.928, "N283": 1.96}, "iao_charge": 1.07, "Si 2p shift, eV": {"HSE06": 0.27, "r²SCAN": 0.26, "PBEsol": 0.24}, "parts_of_PBEsol's_shift_eV": {"initial_state": 0.24, "final_state": 0.0}, "change_eV": {"HSE06": 0.31, "r²SCAN": 0.29, "PBEsol": 0.27}, "parts_of_PBEsol's_change_eV": {"initial_state": 0.28, "final_state": -0.01}}], "near_atoms_angstrom": {"N283": [0.0, 0.0, 0.0], "Si178": [1.43, 0.39, -1.25], "Si175": [-0.36, -1.47, -1.22], "Si176": [-1.06, 1.02, -1.3], "C160": [0.01, -0.05, -2.32], "O230": [-3.2, -0.75, 0.53], "C152": [2.92, -0.76, -1.65], "C159": [0.85, -2.92, -1.63], "C153": [2.08, 2.13, -1.75], "C163": [-0.82, 2.87, -1.77], "C157": [-2.1, -2.2, -1.67], "C158": [-2.89, 0.69, -1.79], "O244": [-0.03, -0.6, 3.46], "H191": [1.68, -2.56, 2.03], "O278": [-1.28, -2.61, 2.26], "Si170": [-3.38, -0.97, -1.1], "O277": [0.82, 3.57, 0.42]}, "PBEsol's initial-state changes of the near atoms' lines, with no hole, eV": {"Si178 2p": 0.26, "Si175 2p": 0.24, "Si176 2p": 0.28, "C160 1s": -0.05, "O230 1s": -0.02, "C152 1s": 0.08, "C159 1s": 0.08, "C153 1s": 0.11, "C163 1s": 0.11, "C157 1s": 0.09, "C158 1s": 0.09, "O244 1s": -0.26, "O278 1s": -0.13, "Si170 2p": 0.02, "O277 1s": -0.01}}, {"charge": "−1", "net_spin_moment_mu_B": 1, "hirshfeld_spins_in_dft's_HSE06": {"Si176": 0.55}, "Fermi levels at which our DFT code's HSE06 has it lowest of the charges that stayed at the defect, in eV over the valence edge of 4H-SiC where that layer comes nearest, in a gap of 3.13 eV": [2.16, 3.13], "place": "0.3 Å into the amorphous SiO₂ from interface 1", "new_bonds_angstrom": {"Si166–N283": 1.97, "Si175–N283": 1.78, "Si178–N283": 1.78}, "atoms_with_a_hole": [{"atom": "N283", "which": "added", "place": "0.3 Å into the amorphous SiO₂ from interface 1", "bonds_angstrom": {"Si175": 1.782, "Si178": 1.784, "Si166": 1.965}, "bond_angles_degrees": [92, 93, 93], "iao_charge": -1.05, "N 1s binding energy from the valence edge of 4H-SiC, eV": {"HSE06": 393.81, "r²SCAN": 394.21, "PBEsol": 394.7}}, {"atom": "C160", "which": "2.5 Å from the defect's centre", "place": "1.6 Å into the 4H-SiC from interface 1", "bonds_angstrom": {"Si145": 1.786, "Si176": 1.834, "Si178": 1.852, "Si175": 1.86}, "iao_charge": -1.12, "C 1s shift, eV": {"HSE06": -1.27, "r²SCAN": -1.24, "PBEsol": -1.16}, "parts_of_PBEsol's_shift_eV": {"initial_state": -1.26, "final_state": 0.1}, "change_eV": {"HSE06": 0.09, "r²SCAN": 0.09, "PBEsol": 0.11}, "parts_of_PBEsol's_change_eV": {"initial_state": 0.2, "final_state": -0.09}}, {"atom": "Si176", "which": "3.5 Å from the defect's centre", "place": "0.9 Å into the 4H-SiC from interface 1", "bonds_angstrom": {"C160": 1.834, "C163": 1.872, "C158": 1.878}, "bond_angles_degrees": [108, 110, 112], "iao_charge": 0.77, "Si 2p shift, eV": {"HSE06": -0.89, "r²SCAN": -0.95}, "change_eV": {"HSE06": -0.86, "r²SCAN": -0.92}}], "near_atoms_angstrom": {"N283": [0.0, 0.0, 0.0], "Si175": [-1.3, -0.55, -1.09], "Si178": [0.49, 1.31, -1.11], "Si166": [1.31, -1.25, -0.78], "C160": [-1.16, 1.11, -1.93], "O279": [1.78, -1.71, 0.78], "C159": [-0.22, -1.96, -1.67], "C152": [1.95, 0.31, -1.68], "H191": [0.66, -1.51, 2.13], "O190": [0.24, -1.75, 2.97], "Si176": [-2.36, 2.3, -1.22], "O226": [3.29, 1.16, 0.64], "O278": [-2.34, -1.55, 2.32], "O244": [-1.1, 0.48, 3.49], "C157": [-3.15, -1.13, -1.57], "C153": [0.99, 3.17, -1.63], "Si200": [-1.18, -1.14, 3.36]}, "PBEsol's initial-state changes of the near atoms' lines, with no hole, eV": {"Si175 2p": -0.56, "Si178 2p": -0.51, "Si166 2p": -0.53, "C160 1s": 0.2, "O279 1s": -1.0, "C159 1s": -1.19, "C152 1s": -1.17, "O190 1s": -0.64, "Si176 2p": -0.75, "O226 1s": -0.41, "O278 1s": -0.44, "O244 1s": -0.53, "C157 1s": -0.39, "C153 1s": -0.34, "Si200 2p": -0.49}}], "agreement_of_the_functionals_on_the_changes": {"margin": 0.1, "all methods": {"on_each_atom's_sign": {"agree": 4, "disagree": 0, "too_close_to_tell": 2}, "on_each_pair's_order": {"agree": 15, "disagree": 0}}, "r²SCAN against HSE06": {"on_each_atom's_sign": {"agree": 4, "disagree": 0, "too_close_to_tell": 2}, "on_each_pair's_order": {"agree": 15, "disagree": 0}, "mean_difference": -0.035, "mean_absolute_difference_as_percent_of_the_mean_size": 3.1, "mean_absolute_difference_in_changes_between_atoms_as_percent_of_their_mean_size": 2.5}, "PBEsol against HSE06": {"on_each_atom's_sign": {"agree": 3, "disagree": 0, "too_close_to_tell": 2}, "on_each_pair's_order": {"agree": 10, "disagree": 0}, "mean_difference": -0.104, "mean_absolute_difference_as_percent_of_the_mean_size": 8.7, "mean_absolute_difference_in_changes_between_atoms_as_percent_of_their_mean_size": 8.3}}, "median minutes for one hole on 32 CPUs, with each functional starting from the last one's orbitals": {"PBEsol": 2.6, "r²SCAN": 3.8, "HSE06": 19.9}, "run_times": ["single points of the ground state in VASP, in PBEsol, then r²SCAN, then HSE06, 4 runs (281 to 282 atoms): 1,117 to 3,795 s each on 32 vCPUs (AMD EPYC, Intel Xeon).", "single points with a core hole in VASP, in PBEsol, then r²SCAN, then HSE06, 16 runs (281 to 282 atoms): 753 to 2,854 s each on 32 vCPUs (AMD EPYC, Intel Xeon).", "single points with a core hole and no empty bands in VASP, from PBEsol's ground state, in PBEsol (281 atoms): 232 s on 32 vCPUs (Intel Xeon).", "single points with a core hole and no empty bands in VASP, from PBEsol's ground state, in PBEsol, then r²SCAN (281 atoms): 442 s on 32 vCPUs (Intel Xeon).", "single points with a core hole in VASP, in PBEsol, then r²SCAN (281 atoms): 776 s on 32 vCPUs (AMD EPYC)."]}